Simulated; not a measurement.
{"formula": "CaPd5In2", "space_group": "I4/mmm", "property": "orbital make-up of the electronic states", "method": {"name": "r²SCAN, with Löwdin's projections of the states", "program": "our DFT code", "known_error": "In our tests on 61 crystals, our DFT code and VASP agreed within 0.05 eV on a centre and 1 point on a share nine times in ten, but another choice of orbitals often changes a share by 10 to 60% of itself, and typically moves a centre by 0.1 eV, or by 0.3 for an early metal's d and 0.7 for a metal's p."}, "notes": ["Our DFT code projects the states on free atoms' orbitals, made orthogonal by Löwdin's method, and our own script averages over energy, so counts and shares are approximate.", "A shell's centre is the mean energy of the middle 80% of its filled states, over all its element's atoms, and its marks are the means around their 10% and 90% points. Its count includes its share of the bonds, so a formally empty shell has one too.", "Energies are from the Fermi level, and states are counted down to −12 eV, or −17 for In 5s and In 5p. A shell may have gaps between its marks, so its centre is a mean and needn't be a level. Weight in a distant band can pull a mark far out, and the centre too.", "Densities of states are of both spins, and are converged to about 5%, except beside narrow peaks and in dips. Those at the Fermi level are averaged over about 0.1 eV, so beside a steep edge they take in its tail.", "The rest of the states lies in shells that aren't named, such as most elements' outer s, or in no orbital, as between the atoms. Most metals' empty p shells aren't projected on, so their neighbours' counts and shares take in part of that weight.", "The empty d shell of Ca is projected on for the shares, and not for the counts.", "The d shell of Ca is wide enough to take in part of the neighbours' states, so its weight at the Fermi level can be too high.", "These states are calculated without spin–orbit coupling, which would split In 5p."], "values": {"filled_shells": {"Pd 4d": {"electrons_per_atom": 9.5, "centre_eV": -2.79, "lower_mark_eV": -4.2, "upper_mark_eV": -1.3}, "In 5s": {"electrons_per_atom": 1.0, "centre_eV": -6.59, "lower_mark_eV": -9.1, "upper_mark_eV": -1.9}, "In 5p": {"electrons_per_atom": 2.1, "centre_eV": -3.81, "lower_mark_eV": -7.5, "upper_mark_eV": -0.5}}, "states_at_the_fermi_level_per_eV_per_atom": 0.36, "mean_states_per_eV_per_atom_in_ranges_from_the_fermi_level": {"−1.5 to 0 eV": 0.66, "−0.3 to 0 eV": 0.38, "0 to 0.3 eV": 0.34, "0 to 1.5 eV": 0.31}, "shares_at_the_fermi_level_percent": {"Pd 4d": 40, "In 5p": 28, "Ca 3d": 7, "In 5s": 4, "the rest": 20}, "states_at_the_fermi_level_per_eV_per_atom_of_its_element": {"Ca 3d": 0.21, "Pd 4d": 0.23, "In 5s": 0.062, "In 5p": 0.4}}, "structure": {"cell": {"a": 4.37, "c": 14.613}, "sites": [["Ca", "2a", 0, 0, 0], ["Pd", "2b", 0, 0, 0.5], ["Pd", "8g", 0, 0.5, 0.1342], ["In", "4e", 0, 0, 0.2535]], "relaxed_in": "r²SCAN", "starting_structure": "a calculated one from the Alexandria database"}, "ground_state": {"method": "r²SCAN", "program": "our DFT code", "energy_above_hull_meV_per_atom": 62, "magnetic_order": "none"}, "notes_on_the_results": {"notes": ["Within 1.5 eV of the Fermi level the density of states, per eV and atom and averaged over about 0.1 eV, is highest (1.43) at the lower end of that range. Within 1.5 eV of the Fermi level it is lowest (0.21) at −0.70 eV."]}, "run_times": {"this_property": ["Our DFT code, r²SCAN single point with density of states, 2 runs (8 atoms, 9×9×9 k-mesh, 16×16×16 k-mesh for the density of states): 20 to 25 s each on 16 vCPUs.", "Of these, the runs added for the analysis of the shells (methods run: r²SCAN) used 6.7 vCPU-minutes.", "Of these, the runs added for the analysis of the Fermi level (methods run: r²SCAN) used 5.3 vCPU-minutes.", "A calculation may also rest on runs that weren't added for it."]}}